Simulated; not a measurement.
{"series": "XPS lines: Sb in place of the X (X is the site's own atom), at the dangling bond that H102 leaves in a stack of HfO₂/SiO₂ on Si(001), and in stacks of the same bonding, by the channel's share of Ge", "what_changes": "the channel's share of Ge. The atom with the hole differs too, as each member says", "about": "These values are gathered from the members' own records, and the series may have further members that aren't given here. A pair of members is compared in the methods that have both. The methods disagree on it if two put it in opposite orders, each by more than any stated margin, and it's otherwise too close to tell if one is within that margin. Signs are counted likewise. A percentage is null where the mean size is within the margin. Agreement between methods doesn't show that they're right.", "quantities": [{"quantity": "the change that the defect makes in an atom's O 1s binding energy, in eV, with the defect in charge 0", "methods_and_checks": [{"for": ["0%: a dangling bond on Si, backed by two Si and one O, with Sb in place of the Si (built at H102 and Si91), 0.3 Å into the Si from interface 1: O97, bonded to the added Sb, with bonds to one Sb and one Si"], "about": "XPS binding energies by ΔSCF in VASP 6.6.1, with plane waves to 420 eV and PAW potentials, in the screened hybrid HSE06, the meta-GGA r²SCAN and the GGA PBEsol, each self-consistent. A binding energy is the total energy with one core electron taken from one atom, less the ground state's, with the atoms held. The valence electrons relax about the hole. The hole is spherical and has no spin, and the other core electrons are frozen, so there are no multiplets, spin–orbit splittings, satellites or widths. The structures were relaxed beforehand in our DFT code's HSE06. The runs have the one k-point (¼, ¼, ¼). The electron leaves the cell, and the hole's periodic images are removed by this study's own solution of Komsa and Pasquarello's model, with the layers' calculated optical permittivities. That leaves a lone hole at its nearest interface, with the thick layer on each side going on for ever, and with any layer of under 8.5 Å between them as it is. No layer has free carriers. The defect has the lowest form that a search found near its site, from starts that were built by rule or proposed by learned potentials. It's named as it was built, and its bonds show what it became. Only a few of the added and near atoms have a hole. Most near ones were picked for a bond to an added atom or for the largest change of their potential in our DFT code, so they aren't typical. Each charge has the spin that a search for lower electronic states found in our DFT code, and keeps it with the hole. Of the charges that stayed at the defect, those given are up to three that HSE06 has lowest as the Fermi level crosses the gap of Si, with the one at its top, and the neutral one of a bare O vacancy. None under −4 was tried, and those over +4 only for some impurities and added protons. The defect's own images are removed by that model too, with static permittivities, and its cell is lined up with the clean stack at the far atoms. Each binding energy is calculated as a difference from the same line in a gas, and put on an absolute scale by the measured O 1s at 539.9 eV in H₂O (as given in Huang, J. Chem. Theory Comput., 20, 7990, 2024). A shift uses no measured value. The valence edge of Si is its bulk's, at the layer's middle in the clean stack, in each functional's own bands, and a crystal's includes spin–orbit coupling. Its distance from this cell's last filled level is our DFT code's, with r²SCAN's for PBEsol. A measurement from the Fermi level is higher by that level's height over the edge. Against measurements, this study's HSE06 values (r²SCAN's at metals) were off on average by 0.32 eV (28.4%) in 55 shifts of atoms at interfaces or defects (with the right sign in 50 of the 51 of 0.3 eV or more), 0.33 eV (12.1%) in 16 shifts between layers (with the right sign in 16 of the 16 of 0.3 eV or more) and 0.42 eV (42% of a typical shift of 1 eV) in 38 lines counted from another element's or from a metal's Fermi level. Our marks are 25% with nine right signs in ten for each of the first two groups, and 0.5 eV for the third. By those, the first misses. Without GeO₂'s values, whose miss led us to change Ge's PAW file, the first group was 0.29 eV (26.6%) off, and the first misses. 49 more measured values have no calculated one. A measured peak's assignment to a bonding is itself often inferred, and some were measured on another shell, as Ga's and Ge's 3d. Of the shifts in the first two groups, O's 12 were 0.50 eV (32.1%) off. As a test of the frozen core, HSE06's shifts between gas molecules were set against all-electron ΔSCF in PySCF: O 1s was, on average over 15 shifts, 0.02 eV (1%) off. Each value is one atom's, in one small model, and atoms of one bonding differ by a few tenths of an eV in a glass. The core is frozen but for the hole."}, {"for": ["25%: a dangling bond on Si, backed by one Ge, one O and one Si, with Sb in place of the Si (built at H102 and Si91), 0.3 Å into the Si₀.₇₅Ge₀.₂₅ from interface 1: O97, bonded to the added Sb, with bonds to one Sb and one Si"], "about": "XPS binding energies by ΔSCF in VASP 6.6.1, with plane waves to 420 eV and PAW potentials, in the screened hybrid HSE06, the meta-GGA r²SCAN and the GGA PBEsol, each self-consistent. A binding energy is the total energy with one core electron taken from one atom, less the ground state's, with the atoms held. The valence electrons relax about the hole. The hole is spherical and has no spin, and the other core electrons are frozen, so there are no multiplets, spin–orbit splittings, satellites or widths. The structures were relaxed beforehand in our DFT code's HSE06. The runs have the one k-point (¼, ¼, ¼). The electron leaves the cell, and the hole's periodic images are removed by this study's own solution of Komsa and Pasquarello's model, with the layers' calculated optical permittivities. That leaves a lone hole at its nearest interface, with the thick layer on each side going on for ever, and with any layer of under 8.5 Å between them as it is. No layer has free carriers. The defect has the lowest form that a search found near its site, from starts that were built by rule or proposed by learned potentials. It's named as it was built, and its bonds show what it became. Only a few of the added and near atoms have a hole. Most near ones were picked for a bond to an added atom or for the largest change of their potential in our DFT code, so they aren't typical. Each charge has the spin that a search for lower electronic states found in our DFT code, and keeps it with the hole. Of the charges that stayed at the defect, those given are up to three that HSE06 has lowest as the Fermi level crosses the gap of Si₀.₇₅Ge₀.₂₅, with the one at its top, and the neutral one of a bare O vacancy. None under −4 was tried, and those over +4 only for some impurities and added protons. The defect's own images are removed by that model too, with static permittivities, and its cell is lined up with the clean stack at the far atoms. Each binding energy is calculated as a difference from the same line in a gas, and put on an absolute scale by the measured O 1s at 539.9 eV in H₂O (as given in Huang, J. Chem. Theory Comput., 20, 7990, 2024). A shift uses no measured value. The valence edge of Si₀.₇₅Ge₀.₂₅ is its bulk's, at the layer's middle in the clean stack, in each functional's own bands, and a crystal's includes spin–orbit coupling. Its distance from this cell's last filled level is our DFT code's, with r²SCAN's for PBEsol. A measurement from the Fermi level is higher by that level's height over the edge. Against measurements, this study's HSE06 values (r²SCAN's at metals) were off on average by 0.32 eV (28.4%) in 55 shifts of atoms at interfaces or defects (with the right sign in 50 of the 51 of 0.3 eV or more), 0.33 eV (12.1%) in 16 shifts between layers (with the right sign in 16 of the 16 of 0.3 eV or more) and 0.42 eV (42% of a typical shift of 1 eV) in 38 lines counted from another element's or from a metal's Fermi level. Our marks are 25% with nine right signs in ten for each of the first two groups, and 0.5 eV for the third. By those, the first misses. Without GeO₂'s values, whose miss led us to change Ge's PAW file, the first group was 0.29 eV (26.6%) off, and the first misses. 49 more measured values have no calculated one. A measured peak's assignment to a bonding is itself often inferred, and some were measured on another shell, as Ga's and Ge's 3d. Of the shifts in the first two groups, O's 12 were 0.50 eV (32.1%) off. As a test of the frozen core, HSE06's shifts between gas molecules were set against all-electron ΔSCF in PySCF: O 1s was, on average over 15 shifts, 0.02 eV (1%) off. Each value is one atom's, in one small model, and atoms of one bonding differ by a few tenths of an eV in a glass. The core is frozen but for the hole."}], "members": [{"member": "0%: a dangling bond on Si, backed by two Si and one O, with Sb in place of the Si (built at H102 and Si91), 0.3 Å into the Si from interface 1: O97, bonded to the added Sb, with bonds to one Sb and one Si", "HSE06": -0.91, "r²SCAN": -0.91, "PBEsol": -0.86}, {"member": "25%: a dangling bond on Si, backed by one Ge, one O and one Si, with Sb in place of the Si (built at H102 and Si91), 0.3 Å into the Si₀.₇₅Ge₀.₂₅ from interface 1: O97, bonded to the added Sb, with bonds to one Sb and one Si", "HSE06": -0.94, "r²SCAN": -0.94, "PBEsol": -0.88}], "agreement": {"margin": 0.1, "all methods": {"on_each_member's_sign": {"agree": 2, "disagree": 0}, "on_each_pair's_order": {"agree": 0, "disagree": 0, "too_close_to_tell": 1}}, "r²SCAN against HSE06": {"on_each_member's_sign": {"agree": 2, "disagree": 0}, "on_each_pair's_order": {"agree": 0, "disagree": 0, "too_close_to_tell": 1}, "mean_difference": 0.0, "mean_absolute_difference_as_percent_of_the_mean_size": 0.0, "mean_absolute_difference_in_changes_between_members_as_percent_of_their_mean_size": null}, "PBEsol against HSE06": {"on_each_member's_sign": {"agree": 2, "disagree": 0}, "on_each_pair's_order": {"agree": 0, "disagree": 0, "too_close_to_tell": 1}, "mean_difference": 0.055, "mean_absolute_difference_as_percent_of_the_mean_size": 5.9, "mean_absolute_difference_in_changes_between_members_as_percent_of_their_mean_size": null}}}, {"quantity": "the added atom's Sb 3d binding energy from the valence edge of the first layer, less that of gaseous SbH₃ from the vacuum, in eV, with the defect in charge 0", "methods_and_checks": [{"for": ["0%: a dangling bond on Si, backed by two Si and one O, with Sb in place of the Si (built at H102 and Si91), 0.3 Å into the Si from interface 1: Sb290, added, with bonds to two Si and one O"], "about": "XPS binding energies by ΔSCF in VASP 6.6.1, with plane waves to 420 eV and PAW potentials, in the screened hybrid HSE06, the meta-GGA r²SCAN and the GGA PBEsol, each self-consistent. A binding energy is the total energy with one core electron taken from one atom, less the ground state's, with the atoms held. The valence electrons relax about the hole. The hole is spherical and has no spin, and the other core electrons are frozen, so there are no multiplets, spin–orbit splittings, satellites or widths. The structures were relaxed beforehand in our DFT code's HSE06. The runs have the one k-point (¼, ¼, ¼). The electron leaves the cell, and the hole's periodic images are removed by this study's own solution of Komsa and Pasquarello's model, with the layers' calculated optical permittivities. That leaves a lone hole at its nearest interface, with the thick layer on each side going on for ever, and with any layer of under 8.5 Å between them as it is. No layer has free carriers. The defect has the lowest form that a search found near its site, from starts that were built by rule or proposed by learned potentials. It's named as it was built, and its bonds show what it became. Only a few of the added and near atoms have a hole. Most near ones were picked for a bond to an added atom or for the largest change of their potential in our DFT code, so they aren't typical. Each charge has the spin that a search for lower electronic states found in our DFT code, and keeps it with the hole. Of the charges that stayed at the defect, those given are up to three that HSE06 has lowest as the Fermi level crosses the gap of Si, with the one at its top, and the neutral one of a bare O vacancy. None under −4 was tried, and those over +4 only for some impurities and added protons. The defect's own images are removed by that model too, with static permittivities, and its cell is lined up with the clean stack at the far atoms. Each binding energy is calculated as a difference from the same line in a gas. A shift uses no measured value. The valence edge of Si is its bulk's, at the layer's middle in the clean stack, in each functional's own bands, and a crystal's includes spin–orbit coupling. Its distance from this cell's last filled level is our DFT code's, with r²SCAN's for PBEsol. A measurement from the Fermi level is higher by that level's height over the edge. Against measurements, this study's HSE06 values (r²SCAN's at metals) were off on average by 0.32 eV (28.4%) in 55 shifts of atoms at interfaces or defects (with the right sign in 50 of the 51 of 0.3 eV or more), 0.33 eV (12.1%) in 16 shifts between layers (with the right sign in 16 of the 16 of 0.3 eV or more) and 0.42 eV (42% of a typical shift of 1 eV) in 38 lines counted from another element's or from a metal's Fermi level. Our marks are 25% with nine right signs in ten for each of the first two groups, and 0.5 eV for the third. By those, the first misses. Without GeO₂'s values, whose miss led us to change Ge's PAW file, the first group was 0.29 eV (26.6%) off, and the first misses. 49 more measured values have no calculated one. A measured peak's assignment to a bonding is itself often inferred, and some were measured on another shell, as Ga's and Ge's 3d. As a test of the frozen core, HSE06's shifts between gas molecules were set against all-electron ΔSCF in PySCF: Sb 3d was, in one shift, 0.10 eV (3%) too large. Each value is one atom's, in one small model, and atoms of one bonding differ by a few tenths of an eV in a glass. The core is frozen but for the hole."}, {"for": ["25%: a dangling bond on Si, backed by one Ge, one O and one Si, with Sb in place of the Si (built at H102 and Si91), 0.3 Å into the Si₀.₇₅Ge₀.₂₅ from interface 1: Sb290, added, with bonds to one Ge, one O and one Si"], "about": "XPS binding energies by ΔSCF in VASP 6.6.1, with plane waves to 420 eV and PAW potentials, in the screened hybrid HSE06, the meta-GGA r²SCAN and the GGA PBEsol, each self-consistent. A binding energy is the total energy with one core electron taken from one atom, less the ground state's, with the atoms held. The valence electrons relax about the hole. The hole is spherical and has no spin, and the other core electrons are frozen, so there are no multiplets, spin–orbit splittings, satellites or widths. The structures were relaxed beforehand in our DFT code's HSE06. The runs have the one k-point (¼, ¼, ¼). The electron leaves the cell, and the hole's periodic images are removed by this study's own solution of Komsa and Pasquarello's model, with the layers' calculated optical permittivities. That leaves a lone hole at its nearest interface, with the thick layer on each side going on for ever, and with any layer of under 8.5 Å between them as it is. No layer has free carriers. The defect has the lowest form that a search found near its site, from starts that were built by rule or proposed by learned potentials. It's named as it was built, and its bonds show what it became. Only a few of the added and near atoms have a hole. Most near ones were picked for a bond to an added atom or for the largest change of their potential in our DFT code, so they aren't typical. Each charge has the spin that a search for lower electronic states found in our DFT code, and keeps it with the hole. Of the charges that stayed at the defect, those given are up to three that HSE06 has lowest as the Fermi level crosses the gap of Si₀.₇₅Ge₀.₂₅, with the one at its top, and the neutral one of a bare O vacancy. None under −4 was tried, and those over +4 only for some impurities and added protons. The defect's own images are removed by that model too, with static permittivities, and its cell is lined up with the clean stack at the far atoms. Each binding energy is calculated as a difference from the same line in a gas. A shift uses no measured value. The valence edge of Si₀.₇₅Ge₀.₂₅ is its bulk's, at the layer's middle in the clean stack, in each functional's own bands, and a crystal's includes spin–orbit coupling. Its distance from this cell's last filled level is our DFT code's, with r²SCAN's for PBEsol. A measurement from the Fermi level is higher by that level's height over the edge. Against measurements, this study's HSE06 values (r²SCAN's at metals) were off on average by 0.32 eV (28.4%) in 55 shifts of atoms at interfaces or defects (with the right sign in 50 of the 51 of 0.3 eV or more), 0.33 eV (12.1%) in 16 shifts between layers (with the right sign in 16 of the 16 of 0.3 eV or more) and 0.42 eV (42% of a typical shift of 1 eV) in 38 lines counted from another element's or from a metal's Fermi level. Our marks are 25% with nine right signs in ten for each of the first two groups, and 0.5 eV for the third. By those, the first misses. Without GeO₂'s values, whose miss led us to change Ge's PAW file, the first group was 0.29 eV (26.6%) off, and the first misses. 49 more measured values have no calculated one. A measured peak's assignment to a bonding is itself often inferred, and some were measured on another shell, as Ga's and Ge's 3d. As a test of the frozen core, HSE06's shifts between gas molecules were set against all-electron ΔSCF in PySCF: Sb 3d was, in one shift, 0.10 eV (3%) too large. Each value is one atom's, in one small model, and atoms of one bonding differ by a few tenths of an eV in a glass. The core is frozen but for the hole."}], "members": [{"member": "0%: a dangling bond on Si, backed by two Si and one O, with Sb in place of the Si (built at H102 and Si91), 0.3 Å into the Si from interface 1: Sb290, added, with bonds to two Si and one O", "HSE06": -7.37, "r²SCAN": -7.17, "PBEsol": -7.05}, {"member": "25%: a dangling bond on Si, backed by one Ge, one O and one Si, with Sb in place of the Si (built at H102 and Si91), 0.3 Å into the Si₀.₇₅Ge₀.₂₅ from interface 1: Sb290, added, with bonds to one Ge, one O and one Si", "HSE06": -7.14, "r²SCAN": -6.96, "PBEsol": -6.86}], "agreement": {"margin": 0.1, "all methods": {"on_each_member's_sign": {"agree": 2, "disagree": 0}, "on_each_pair's_order": {"agree": 1, "disagree": 0}}, "r²SCAN against HSE06": {"on_each_member's_sign": {"agree": 2, "disagree": 0}, "on_each_pair's_order": {"agree": 1, "disagree": 0}, "mean_difference": 0.19, "mean_absolute_difference_as_percent_of_the_mean_size": 2.6, "mean_absolute_difference_in_changes_between_members_as_percent_of_their_mean_size": 8.7}, "PBEsol against HSE06": {"on_each_member's_sign": {"agree": 2, "disagree": 0}, "on_each_pair's_order": {"agree": 1, "disagree": 0}, "mean_difference": 0.3, "mean_absolute_difference_as_percent_of_the_mean_size": 4.1, "mean_absolute_difference_in_changes_between_members_as_percent_of_their_mean_size": 17.4}}}, {"quantity": "the change that the defect makes in an atom's Si 2p binding energy, in eV, with the defect in charge 0", "methods_and_checks": [{"for": ["0%: a dangling bond on Si, backed by two Si and one O, with Sb in place of the Si (built at H102 and Si91), 0.3 Å into the Si from interface 1: Si81, bonded to the added Sb, with bonds to three Si and one Sb"], "about": "XPS binding energies by ΔSCF in VASP 6.6.1, with plane waves to 420 eV and PAW potentials, in the screened hybrid HSE06, the meta-GGA r²SCAN and the GGA PBEsol, each self-consistent. A binding energy is the total energy with one core electron taken from one atom, less the ground state's, with the atoms held. The valence electrons relax about the hole. The hole is spherical and has no spin, and the other core electrons are frozen, so there are no multiplets, spin–orbit splittings, satellites or widths. The structures were relaxed beforehand in our DFT code's HSE06. The runs have the one k-point (¼, ¼, ¼). The electron leaves the cell, and the hole's periodic images are removed by this study's own solution of Komsa and Pasquarello's model, with the layers' calculated optical permittivities. That leaves a lone hole at its nearest interface, with the thick layer on each side going on for ever, and with any layer of under 8.5 Å between them as it is. No layer has free carriers. The defect has the lowest form that a search found near its site, from starts that were built by rule or proposed by learned potentials. It's named as it was built, and its bonds show what it became. Only a few of the added and near atoms have a hole. Most near ones were picked for a bond to an added atom or for the largest change of their potential in our DFT code, so they aren't typical. Each charge has the spin that a search for lower electronic states found in our DFT code, and keeps it with the hole. Of the charges that stayed at the defect, those given are up to three that HSE06 has lowest as the Fermi level crosses the gap of Si, with the one at its top, and the neutral one of a bare O vacancy. None under −4 was tried, and those over +4 only for some impurities and added protons. The defect's own images are removed by that model too, with static permittivities, and its cell is lined up with the clean stack at the far atoms. Each binding energy is calculated as a difference from the same line in a gas, and put on an absolute scale by the measured Si 2p at 107.3 eV in SiH₄ (as given in Ozaki, arXiv:1607.05544, 2016). A shift uses no measured value. The valence edge of Si is its bulk's, at the layer's middle in the clean stack, in each functional's own bands, and a crystal's includes spin–orbit coupling. Its distance from this cell's last filled level is our DFT code's, with r²SCAN's for PBEsol. A measurement from the Fermi level is higher by that level's height over the edge. Against measurements, this study's HSE06 values (r²SCAN's at metals) were off on average by 0.32 eV (28.4%) in 55 shifts of atoms at interfaces or defects (with the right sign in 50 of the 51 of 0.3 eV or more), 0.33 eV (12.1%) in 16 shifts between layers (with the right sign in 16 of the 16 of 0.3 eV or more) and 0.42 eV (42% of a typical shift of 1 eV) in 38 lines counted from another element's or from a metal's Fermi level. Our marks are 25% with nine right signs in ten for each of the first two groups, and 0.5 eV for the third. By those, the first misses. Without GeO₂'s values, whose miss led us to change Ge's PAW file, the first group was 0.29 eV (26.6%) off, and the first misses. 49 more measured values have no calculated one. A measured peak's assignment to a bonding is itself often inferred, and some were measured on another shell, as Ga's and Ge's 3d. Of the shifts in the first two groups, Si's 36 were 0.20 eV (10.8%) off. As a test of the frozen core, HSE06's shifts between gas molecules were set against all-electron ΔSCF in PySCF: Si 2p was, on average over 5 shifts, 0.26 eV (12%) too large. Each value is one atom's, in one small model, and atoms of one bonding differ by a few tenths of an eV in a glass. The core is frozen but for the hole."}, {"for": ["25%: a dangling bond on Si, backed by one Ge, one O and one Si, with Sb in place of the Si (built at H102 and Si91), 0.3 Å into the Si₀.₇₅Ge₀.₂₅ from interface 1: Si88, bonded to the added Sb, with bonds to two Si, one Ge and one Sb"], "about": "XPS binding energies by ΔSCF in VASP 6.6.1, with plane waves to 420 eV and PAW potentials, in the screened hybrid HSE06, the meta-GGA r²SCAN and the GGA PBEsol, each self-consistent. A binding energy is the total energy with one core electron taken from one atom, less the ground state's, with the atoms held. The valence electrons relax about the hole. The hole is spherical and has no spin, and the other core electrons are frozen, so there are no multiplets, spin–orbit splittings, satellites or widths. The structures were relaxed beforehand in our DFT code's HSE06. The runs have the one k-point (¼, ¼, ¼). The electron leaves the cell, and the hole's periodic images are removed by this study's own solution of Komsa and Pasquarello's model, with the layers' calculated optical permittivities. That leaves a lone hole at its nearest interface, with the thick layer on each side going on for ever, and with any layer of under 8.5 Å between them as it is. No layer has free carriers. The defect has the lowest form that a search found near its site, from starts that were built by rule or proposed by learned potentials. It's named as it was built, and its bonds show what it became. Only a few of the added and near atoms have a hole. Most near ones were picked for a bond to an added atom or for the largest change of their potential in our DFT code, so they aren't typical. Each charge has the spin that a search for lower electronic states found in our DFT code, and keeps it with the hole. Of the charges that stayed at the defect, those given are up to three that HSE06 has lowest as the Fermi level crosses the gap of Si₀.₇₅Ge₀.₂₅, with the one at its top, and the neutral one of a bare O vacancy. None under −4 was tried, and those over +4 only for some impurities and added protons. The defect's own images are removed by that model too, with static permittivities, and its cell is lined up with the clean stack at the far atoms. Each binding energy is calculated as a difference from the same line in a gas, and put on an absolute scale by the measured Si 2p at 107.3 eV in SiH₄ (as given in Ozaki, arXiv:1607.05544, 2016). A shift uses no measured value. The valence edge of Si₀.₇₅Ge₀.₂₅ is its bulk's, at the layer's middle in the clean stack, in each functional's own bands, and a crystal's includes spin–orbit coupling. Its distance from this cell's last filled level is our DFT code's, with r²SCAN's for PBEsol. A measurement from the Fermi level is higher by that level's height over the edge. Against measurements, this study's HSE06 values (r²SCAN's at metals) were off on average by 0.32 eV (28.4%) in 55 shifts of atoms at interfaces or defects (with the right sign in 50 of the 51 of 0.3 eV or more), 0.33 eV (12.1%) in 16 shifts between layers (with the right sign in 16 of the 16 of 0.3 eV or more) and 0.42 eV (42% of a typical shift of 1 eV) in 38 lines counted from another element's or from a metal's Fermi level. Our marks are 25% with nine right signs in ten for each of the first two groups, and 0.5 eV for the third. By those, the first misses. Without GeO₂'s values, whose miss led us to change Ge's PAW file, the first group was 0.29 eV (26.6%) off, and the first misses. 49 more measured values have no calculated one. A measured peak's assignment to a bonding is itself often inferred, and some were measured on another shell, as Ga's and Ge's 3d. Of the shifts in the first two groups, Si's 36 were 0.20 eV (10.8%) off. As a test of the frozen core, HSE06's shifts between gas molecules were set against all-electron ΔSCF in PySCF: Si 2p was, on average over 5 shifts, 0.26 eV (12%) too large. Each value is one atom's, in one small model, and atoms of one bonding differ by a few tenths of an eV in a glass. The core is frozen but for the hole."}], "members": [{"member": "0%: a dangling bond on Si, backed by two Si and one O, with Sb in place of the Si (built at H102 and Si91), 0.3 Å into the Si from interface 1: Si81, bonded to the added Sb, with bonds to three Si and one Sb", "HSE06": 0.09, "r²SCAN": 0.08, "PBEsol": 0.08}, {"member": "25%: a dangling bond on Si, backed by one Ge, one O and one Si, with Sb in place of the Si (built at H102 and Si91), 0.3 Å into the Si₀.₇₅Ge₀.₂₅ from interface 1: Si88, bonded to the added Sb, with bonds to two Si, one Ge and one Sb", "HSE06": 0.05, "r²SCAN": 0.04, "PBEsol": 0.05}], "agreement": {"margin": 0.1, "all methods": {"on_each_member's_sign": {"agree": 0, "disagree": 0, "too_close_to_tell": 2}, "on_each_pair's_order": {"agree": 0, "disagree": 0, "too_close_to_tell": 1}}, "r²SCAN against HSE06": {"on_each_member's_sign": {"agree": 0, "disagree": 0, "too_close_to_tell": 2}, "on_each_pair's_order": {"agree": 0, "disagree": 0, "too_close_to_tell": 1}, "mean_difference": -0.01, "mean_absolute_difference_as_percent_of_the_mean_size": null, "mean_absolute_difference_in_changes_between_members_as_percent_of_their_mean_size": null}, "PBEsol against HSE06": {"on_each_member's_sign": {"agree": 0, "disagree": 0, "too_close_to_tell": 2}, "on_each_pair's_order": {"agree": 0, "disagree": 0, "too_close_to_tell": 1}, "mean_difference": -0.005, "mean_absolute_difference_as_percent_of_the_mean_size": null, "mean_absolute_difference_in_changes_between_members_as_percent_of_their_mean_size": null}}}]}